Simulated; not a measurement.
{"fragment": "Al(CH3CH(CH2)CH3)2(dmap)", "formula": "AlC13H30NO", "abbreviations": {"CH3CH(CH2)CH3": "isobutyl, C4H9", "dmap": "1-dimethylamino-2-propoxide, C5H12NO"}, "face": "NiAl(100)", "about": "Part of a network of reactions for the thermal atomic layer deposition of NiAl on itself. The slab was cut from the crystal at rev-vdW-DF2's lattice (a = 2.881 Å), and is 8.6 Å thick, with its lowest 57% of atoms held and Al outermost. In rev-vdW-DF2 its surface energy is 26% above that of the lowest face that was tried, (110), at chemical potentials midway between those of the film's equilibria with its two neighbouring solids. In rev-vdW-DF2's tests of this slab with Cl, CO and an adatom, a finer k-mesh than the energies' moved an energy of adsorption by up to 0.02 eV (1.4%), a wider cell (where the site was the same) by 0.007 eV (0.4%), and more held layers by 0.03 eV (1.9%), where the percentages are of those energies' mean size.", "method": "Plane-wave PAW DFT. rev-vdW-DF2 made the structures and vibrations, from starts that learned potentials proposed, and r²SCAN+rVV10, optB88-vdW and RPBE are single points on those structures. optB88-vdW is close kin to rev-vdW-DF2, so their agreement shows little, and RPBE has no dispersion, so it binds large fragments too weakly. A star marks what is adsorbed. Each fragment is alone in its cell on a clean face, where a film that grows is crowded and rough. Energies are electronic, with no zero-point energy unless they say so. The slab is Al72Ni54, with its lowest 72 atoms held, in a cell of 1.49 nm² by 30 Å, with a dipole correction. Its k-mesh is 2×2 shifted for structures and 3×3 shifted for energies, which are extrapolated from a Gaussian smearing of 0.2 eV. Each energy had a search for lower electronic states. rev-vdW-DF2's also tested for a magnet, and the other methods have spin only where it found one. Free molecules and solids were relaxed in rev-vdW-DF2 too, in cells and meshes of their own, and each method has one cutoff for them and the slab. Atoms count as bonded within 1.22 times the sum of their covalent radii plus 0.1 Å, and hollows of different stacking aren't told apart. Wavenumbers are with the slab held still, so by the reduced mass the stretch of a bond to one of its atoms is too low, by up to about half where that atom is much the lighter.", "search": "The learned potential PET-MAD relaxed 112 starts, which were made by docking it at random sites. It then tried 96 changes to the lowest. Another learned potential relaxed 144 more starts. DFT relaxed 5 of the proposed structures. Its state came from none of those searches' starts, but from a second search or a saddle's descent.", "known_errors": ["Against 9 binding energies of H, O and small molecules on Ru, Rh and Ir, derived from measurements, the mean absolute error was 0.33 eV (29% of the mean size) in rev-vdW-DF2, 0.49 (43%) in r²SCAN+rVV10, 0.33 (29%) in optB88-vdW and 0.29 (25%) in RPBE. In rev-vdW-DF2, all of them were too strong. RPBE's error is mostly that of NH₃ and two alkanes, which it binds too weakly or not at all. In rev-vdW-DF2, 7 differences between them of over 0.2 eV (0.61 on average) were 25% off, and 100% had the right sign. So rev-vdW-DF2 missed our pass mark (0.2 eV and 25%, with differences under 50% off and 85% right in sign). Trends between faces are barely tested. No measured case had a halogen, a precursor or a large ligand, or was on Mo or a compound.", "In all 26 whole reactions that were checked against tabulated enthalpies (of metal halides, carbonyls and RuO₄), all four methods put the way from the gaseous precursor to the film too far uphill, by a mean 1.6 to 1.9 eV a molecule (47% to 57% of the mean size). Their spread doesn't show this error, and how it's shared among the steps is unknown.", "A random 75 early fragments were searched again, about three times as hard and from another seed. In rev-vdW-DF2 that found a state over 0.1 eV lower (3% of a mean formation energy) in 6 of them, by at most 0.8 eV. The larger ones among them had had about 50 to 65 starts on PET-MAD, where later ones have 112."], "first_starts_that_became_something_else_on_PET-MAD": {"Al(CH3CH(CH2)CH3)(dmap)* + CH3CH(CH2)CH3*": 22, "Al(dmap)* + 2 CH3CH(CH2)CH3*": 1}, "adsorption_energy_eV": {"reaction": "Al(CH3CH(CH2)CH3)2(dmap)(g) → Al(CH3CH(CH2)CH3)2(dmap)*", "rev-vdW-DF2": -2.61, "r²SCAN+rVV10": -2.76, "optB88-vdW": -2.82, "RPBE": -0.34, "range": "2.48 eV, 116% of their mean size (0.21 eV without RPBE)", "signs": "agree"}, "formation_energy_eV": {"reaction": "Al(solid) + 13 CH4(g) + H2O(g) + NH3(g) → Al(CH3CH(CH2)CH3)2(dmap)* + 13.5 H2(g)", "rev-vdW-DF2": 5.47, "r²SCAN+rVV10": 6.43, "optB88-vdW": 4.91, "RPBE": 10.59, "range": "5.68 eV, 83% of their mean size (1.52 eV without RPBE)", "signs": "agree"}, "desorption": {"about": "Whole, by detailed balance with an ideal gas, assuming that every collision sticks with no barrier, on 15 sites a nm². It may react sooner. The adsorbate's atoms vibrate harmonically on a rigid slab, with imaginary modes and those under 50 cm⁻¹ raised to that, which understates the entropy of what is loosely bound.", "°C": [200, 300, 400], "rev-vdW-DF2_zero_point_change_on_adsorbing_eV": -0.05, "free_energy_of_adsorption_at_10_Pa_eV": {"rev-vdW-DF2": [-1.08, -0.75, -0.43], "r²SCAN+rVV10": [-1.23, -0.91, -0.59], "optB88-vdW": [-1.29, -0.97, -0.65]}, "log10_rate_constant_per_s": {"rev-vdW-DF2": [-7.7, -2.9, 0.4], "r²SCAN+rVV10": [-9.4, -4.3, -0.8], "optB88-vdW": [-10.0, -4.8, -1.2], "range": [2.3, 1.9, 1.6]}, "unbound_at_this_structure_or_too_weakly_bound_for_a_rate_in": ["RPBE"]}, "in_rev-vdW-DF2": {"bonded": "Al to 2 Al; O to 1 Al; N to 1 Al", "bonds_to_the_slab_Å": {"Al1–Al(s)": [2.67, 3.12], "O34–Al(s)": [1.86], "N38–Al(s)": [2.2]}, "own_bonds_Å": {"Al1–C2": 2.0, "C2–C5": 1.53, "C5–C7": 1.53, "C5–C11": 1.53, "Al1–C15": 2.02, "C15–C18": 1.53, "C18–C20": 1.52, "C18–C24": 1.53, "C28–C32": 1.52, "Al1–O34": 1.95, "C32–O34": 1.45, "C32–C35": 1.54, "C35–N38": 1.51, "N38–C39": 1.49, "N38–C43": 1.49}, "bader_charge_e": -0.72, "bader_charges_e": {"Al1": 2.04, "C2": -0.63, "C5": 0.08, "C7": 0.02, "C11": 0.02, "C15": -0.62, "C18": 0.08, "C20": 0.01, "C24": 0.02, "C28": 0.02, "C32": 0.47, "O34": -1.44, "C35": 0.26, "N38": -1.1, "C39": 0.26, "C43": 0.27}, "work_function_eV": {"clean": 4.24, "with_it": 3.52}, "largest_move_of_a_slab_atom_Å": 0.21, "wavenumbers_cm-1": "41 47 56 64 71 75 81 88 92 104 113 138 157 162 172 183 194 201 223 241 247 253 261 265 274 276 302 324 330 340 347 379 385 399 414 417 424 446 480 502 575 586 612 621 657 802 803 814 850 878 887 890 902 927 936 940 942 958 990 993 1001 1023 1035 1046 1077 1084 1115 1122 1131 1145 1151 1153 1164 1166 1192 1205 1227 1253 1264 1272 1282 1295 1318 1337 1340 1349 1355 1358 1362 1383 1383 1387 1400 1417 1420 1421 1422 1426 1428 1433 1434 1438 1439 1440 1442 1447 1449 1450 2476 2712 2767 2862 2869 2890 2905 2906 2909 2911 2912 2913 2919 2920 2933 2945 2969 2974 2975 2977 2979 2981 2982 2987 2988 2989 3012 3017 3021 3032", "poses_and_their_eV_above_it_on_the_structures_mesh": [["Al to 2 Al; O to 1 Al; N to 1 Al", 0.0], ["Al to 2 Al; O to 1 Al; N to 1 Al", 0.13], ["Al to 2 Al; O to 1 Al; N to 1 Al", 0.16], ["Al to 4 Al; C to 1 Al; O to 1 Al; N to 1 Al", 0.41]], "structure_Å": "Al1 0.00 0.00 2.61; C2 1.18 1.26 3.63; H3 1.09 2.27 3.19; H4 0.76 1.35 4.66; C5 2.67 0.91 3.77; H6 3.11 0.93 2.75; C7 2.86 -0.50 4.33; H8 2.43 -1.26 3.65; H9 3.93 -0.75 4.47; H10 2.37 -0.60 5.31; C11 3.41 1.95 4.62; H12 4.47 1.70 4.75; H13 2.96 2.00 5.63; H14 3.34 2.95 4.17; C15 -0.95 -1.36 3.75; H16 -1.95 -0.95 4.01; H17 -0.41 -1.40 4.72; C18 -1.13 -2.80 3.24; H19 -1.31 -2.74 2.12; C20 0.14 -3.62 3.43; H21 0.36 -3.73 4.51; H22 0.04 -4.63 3.00; H23 1.01 -3.14 2.96; C24 -2.35 -3.51 3.81; H25 -3.27 -2.95 3.59; H26 -2.46 -4.53 3.39; H27 -2.26 -3.61 4.91; C28 -1.98 2.40 3.93; H29 -1.16 3.10 3.73; H30 -1.63 1.62 4.62; H31 -2.80 2.95 4.42; C32 -2.49 1.78 2.63; H33 -2.84 2.62 1.99; O34 -1.40 1.16 1.91; C35 -3.66 0.81 2.84; H36 -3.77 0.59 3.92; H37 -3.43 -0.15 2.34; N38 -5.01 1.24 2.35; C39 -5.97 0.22 2.85; H40 -5.94 0.19 3.95; H41 -6.99 0.48 2.53; H42 -5.70 -0.77 2.45; C43 -5.38 2.54 2.97; H44 -5.32 2.46 4.07; H45 -4.73 3.35 2.61; H46 -6.42 2.79 2.68; Al(s) -1.26 1.26 0.06; Al(s) 0.80 -0.76 0.18; Al(s) -5.21 1.31 0.16"}, "run_times": ["a search for a fragment's poses with the learned potential PET-MAD (172 atoms): 3,045 s on 16 vCPUs (Intel Xeon).", "relaxations with a learned potential, and not DFT (172 atoms): 57 s on one shared H100.", "rev-vdW-DF2 relaxation of a slab, 6 runs (126 to 172 atoms): 69 to 698 s each on 16 vCPUs (AMD EPYC, Intel Xeon).", "rev-vdW-DF2 single point on a slab, with a search for lower electronic states, 3 runs (126 to 172 atoms): 56 to 1,375 s each on 16 vCPUs (Intel Xeon).", "r²SCAN+rVV10 single point on a slab, with a search for lower electronic states, 2 runs (126 to 172 atoms): 347 to 351 s each on 16 vCPUs (AMD EPYC).", "optB88-vdW single point on a slab, with a search for lower electronic states, 2 runs (126 to 172 atoms): 150 to 435 s each on 16 vCPUs (AMD EPYC, Intel Xeon).", "RPBE single point on a slab, with a search for lower electronic states, 2 runs (126 to 172 atoms): 71 to 76 s each on 16 vCPUs (AMD EPYC).", "rev-vdW-DF2 force constants of an adsorbate by finite differences in the DFT code, 8 runs (172 atoms): 781 to 3,064 s each on 16 vCPUs (AMD EPYC, Intel Xeon)."]}